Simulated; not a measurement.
{"formula": "Ca2NiCu3Sn4", "space_group": "P-4m2", "property": "Mössbauer parameters", "of": {"nucleus": "119Sn"}, "method": {"name": "r²SCAN", "program": "dft", "known_error": "In our tests its isomer shifts missed 27 measured ones by 0.12 mm/s on average, and its splittings were typically a quarter off, and too large for tin(II)."}, "notes": ["The parameters are for atoms at rest. Velocities are for the γ ray of 23.87 keV. The splitting has the sign of eQVzz, for the excited level's tabulated quadrupole moment Q of −132 mb (Stone, IAEA, INDC(NDS)-0833, 2021). A site's number counts its element's sites in the structure's order.", "The isomer shift is against CaSnO₃ or SnO₂, from the density at the nucleus by a straight line that is fitted to the measured shifts of 27 sites. How well it ranks similar crystals hasn't been tested.", "Spin–orbit coupling is left out, which can move the gradients at and beside Sn. In our tests it moved some heavy elements' by next to nothing, and Bi's in Bi₂Se₃ by over half."], "values": {"sites": {"Sn1": {"isomer_shift_mm_per_s": 1.99, "quadrupole_splitting_mm_per_s": 1.14, "Vzz_1e21_V_per_m2": -13.8, "asymmetry": 0, "Vzz_axis": "along c"}, "Sn2": {"isomer_shift_mm_per_s": 2.0, "quadrupole_splitting_mm_per_s": 1.15, "Vzz_1e21_V_per_m2": -13.8, "asymmetry": 0, "Vzz_axis": "along c"}, "Sn3": {"isomer_shift_mm_per_s": 1.74, "quadrupole_splitting_mm_per_s": 0.24, "Vzz_1e21_V_per_m2": -2.83, "asymmetry": 0.22, "Vzz_axis": "at right angles to c"}}, "mean_isomer_shift_mm_per_s": 1.87}, "structure": {"cell": {"a": 4.425, "c": 10.598}, "sites": [["Ca", "2g", 0, 0.5, 0.2354], ["Ni", "1a", 0, 0, 0], ["Cu", "1b", 0.5, 0.5, 0], ["Cu", "2g", 0, 0.5, 0.6395], ["Sn", "1c", 0.5, 0.5, 0.5], ["Sn", "1d", 0, 0, 0.5], ["Sn", "2g", 0, 0.5, 0.8795]], "relaxed_in": "r²SCAN", "starting_structure": "a calculated one from the Alexandria database"}, "ground_state": {"method": "r²SCAN", "program": "dft", "energy_above_hull_meV_per_atom": 45, "magnetic_order": "none"}, "notes_on_the_results": {"notes": ["By Löwdin's projections, Sn1's valence shell holds 1.50 s and 3.02 p electrons, of which the p orbital along the axis of Vzz holds 1.20 electrons, and the two across it 0.91 each on average; Sn2's valence shell holds 1.50 s and 3.02 p electrons, of which the p orbital along the axis of Vzz holds 1.20 electrons, and the two across it 0.91 each on average; Sn3's valence shell holds 1.48 s and 3.35 p electrons, of which the p orbital along the axis of Vzz holds 1.11 electrons, and the two across it 1.12 each on average. These counts move charge from anions to cations, so they compare only between sites with like neighbours, and to about 0.03 electron. In our tests such counts followed large changes of a gradient, but not always those of about 10%. In a few test crystals an s electron was worth about +3.6 mm/s of shift, and a p electron −0.4."]}, "run_times": {"this_property": ["r²SCAN single point with electric field gradients, 2 runs (10 atoms): 37 s (968 k-points) and 52 s (1,960 k-points) on 16 vCPUs (Intel Xeon).", "r²SCAN single point (10 atoms, 432 k-points): 1.7 min on 4 vCPUs (Intel Xeon).", "Together these used 31 vCPU-minutes."]}}